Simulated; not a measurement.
{"formula": "VNi", "space_group": "Pmma", "property": "plasma frequency and Fermi velocity", "method": {"name": "r²SCAN", "program": "The DFT code and BoltzTraP2 26.3.1", "known_error": "In our tests on 28 metals, its plasma frequencies missed the measured ones by 13% in the median and were mostly too high, most of all in the magnets Fe and FeSn, at 1.7 and 2.6 times the measured."}, "notes": ["BoltzTraP2 interpolated the bands from 1524 irreducible k-points. The sums over the Fermi surface are at 300 K, without spin–orbit coupling. The plasma frequency is Drude's, unscreened. All electrons are taken to have one mean free path λ, which isn't calculated. Correlations that make electrons heavier are left out.", "These are the figures of the magnetic order that is given, and can change much with that order.", "The remaining notes are on the crystal's structure and ground state.", "r²SCAN can give a metal moments that are too large, or that the real one lacks, and can choose the wrong order."], "values": {"plasma_frequency_eV": 3.61, "rms_fermi_velocity_1e5_m_per_s": 3.16, "resistivity_times_mean_free_path_1e-16_ohm_m2": 12.9, "lowest_plasma_frequency_eV": 3.39, "highest_plasma_frequency_eV": 3.83, "resistivity_times_mean_free_path_along_best_axis_1e-16_ohm_m2": 12.1, "resistivity_times_mean_free_path_along_worst_axis_1e-16_ohm_m2": 14.1}, "structure": {"cell": {"a": 4.173, "b": 2.503, "c": 4.512}, "sites": [["V", "2e", 0.25, 0, 0.1786], ["Ni", "2f", 0.25, 0.5, 0.6635]], "relaxed_in": "r²SCAN", "starting_structure": "a calculated one from the Alexandria database"}, "ground_state": {"method": "r²SCAN", "program": "dft", "energy_above_hull_meV_per_atom": 9, "magnetic_order": "antiferromagnetic"}, "notes_on_the_results": {"notes": ["The plasma frequency is 3.83 eV along b, 3.58 along c and 3.39 along a, with a root mean square of 3.61. On their own k-mesh, these sums have 0.59 states per eV and atom at the Fermi level.", "The resistivity times λ is 12.1 × 10⁻¹⁶ Ω m² along b, 12.6 along c and 14.1 along a, with a harmonic mean of 12.9.", "The remaining notes are on the crystal's structure and ground state.", "The crystal's relaxation began in space group P2_1/m with 4 atoms in the primitive cell, and ended within 0.03 Å of the higher symmetry of space group Pmma."]}, "run_times": {"this_property": ["r²SCAN single point with band energies, 7 runs (8 atoms, 2,240 k-points, spin-polarised): from 19 s (bands at 217 k-points) to 59 s (bands at 320 k-points) on 16 vCPUs, summing to 3.0 min.", "BoltzTraP2, band interpolation and Boltzmann transport, 3 runs (8 atoms, 18 bands): from 7 s (217 irreducible k-points) to 14 s (1,524 irreducible k-points) on 4 vCPUs (Intel Xeon), summing to 31 s.", "Together these used 50 vCPU-minutes."]}}